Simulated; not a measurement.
{"formula": "MgBe2S3", "space_group": "Cc", "property": "point defect", "of": {"defect": "interstitial H"}, "method": {"name": "DD-RSH-CAM supercell at one k-point, with the atoms held where r²SCAN left them after a search in PBEsol, and corrected for its size", "program": "VASP 6.6.1, with our DFT code for the band gap and the permittivities, and pydefect 0.10.1 for the correction", "known_error": "Hydrogen's levels were 0.13 eV from measured ones on average in eight semiconductors, though in wide gaps it came out deep where a shallow state is also seen."}, "notes": ["Charges from +1 to −1 were calculated, in a supercell of 48 atoms whose images lie 9.5 Å apart. There, at one mean-value k-point, away from Γ, VASP relaxed eleven defect structures with PBEsol, and then, with r²SCAN, the best at each charge that the defect held. A relaxation stops, often at its first step in the second functional, once it is predicted to gain under 4 meV more in the first or 8 meV in the second, and that gain is counted. One that runs out of steps may have up to 50 meV left. The size correction (after Kumagai and Oba) uses a static permittivity of 7.2 to 7.5 by axis.", "Only its likeliest places were calculated, so a lower one may have been missed. Only the nearest neighbours are listed, so longer bonds may be left out.", "The remaining notes are on the crystal's structure and ground state.", "The gap in r²SCAN is typically 20 to 30% too narrow, by our tests."], "structure": {"cell": {"a": 6.264, "b": 10.977, "c": 6.203, "beta": 108.31}, "sites": [["Mg", "4a", 0, 0.0883, 0], ["Be", "4a", 0.0028, 0.4168, 0.994], ["Be", "4a", 0.4956, 0.243, 0.9931], ["S", "4a", 0.3538, 0.3978, 0.0944], ["S", "4a", 0.3583, 0.2302, 0.627], ["S", "4a", 0.4072, 0.0803, 0.1303]], "relaxed_in": "r²SCAN", "starting_structure": "a calculated one from the Alexandria database"}, "values": {"host_band_gap_eV": 4.88, "stable_charges": [1, -1], "transition_levels": [{"charges": "+1/-1", "above_valence_band_eV": 2.81, "below_conduction_band_eV": 2.06}]}, "ground_state": {"method": "r²SCAN", "program": "our DFT code", "energy_above_hull_meV_per_atom": 66, "magnetic_order": "none"}, "notes_on_the_results": {"notes": ["VASP then ran DD-RSH-CAM on three of the defect's structures and on the perfect cell, with the atoms held. Those are the states that were stable in r²SCAN or might become so, and the hybrid hasn't tested any other charge. The valence-band top is the perfect cell's highest level, moved by r²SCAN's step from its k-point to the true top, and the gap of 4.9 eV is DD-RSH-CAM's by our DFT code. DD-RSH-CAM's share of exact exchange falls from 100% at short range to 22% at long range, which is the inverse of the crystal's electronic permittivity, and is half way between at 0.4 Å.", "As the Fermi level rises through the gap, the defect's charge goes from +1 to −1. (+1/−1) lies 2.81 eV above the valence-band top and 2.06 eV below the conduction-band bottom. It takes more than one electron at once (negative U), and there the charge 0 lies 0.94 eV higher.", "Counting from the valence-band top, the study from r²SCAN's energies, in HSE06's gap of 4.1 eV, has (+1/−1) at 2.28 eV. That puts (+1/−1) 1.84 eV below HSE06's conduction-band bottom.", "At a charge of +1, it has 1 S at 1.35 Å. At a charge of −1, it has 1 Be at 1.44 Å and 2 Mg at 1.90 to 1.98 Å, and one Be atom has moved 0.8 Å towards it."]}, "run_times": {"this_property": ["Our DFT code, r²SCAN DFPT permittivity and Born charges with their ground state (12 atoms, 60 k-points, further k-points of its own for the field's response): 15 s on 4 vCPUs (AMD EPYC 9R45).", "Our DFT code, RPA@r²SCAN dielectric matrix at one q-point with its ground state (12 atoms, 3 k-points, 845 empty bands, 150 eV screening cutoff): 11 s on 16 vCPUs (AMD EPYC).", "Our DFT code, DD-RSH-CAM single point (12 atoms, 3×3×3 k-mesh): 21 s on 16 vCPUs (Intel Xeon).", "Our DFT code, DD-RSH-CAM's screened stand-in single point with band energies (12 atoms, 3×3×3 k-mesh, bands at 2 k-points): 39 s on 16 vCPUs (AMD EPYC).", "Our DFT code, r²SCAN single point (12 atoms, 60 k-points): 6 s on 4 vCPUs (AMD EPYC).", "Our DFT code, HSE06 single point with band energies (12 atoms, 3×3×3 k-mesh, bands at 2 k-points): 29 s on 16 vCPUs (AMD EPYC).", "Our DFT code, r²SCAN single point with band energies (12 atoms, 108 k-points, bands at 4 k-points): 7 s on 16 vCPUs (Intel Xeon).", "Our DFT code, r²SCAN DFPT Γ-point phonons, permittivity and Born charges with their ground state (12 atoms, 60 k-points, further k-points of its own for the field's response): 31 s on 16 vCPUs (Intel Xeon).", "pydefect, finite-size charge corrections, 13 runs: 2 s each on 4 vCPUs, summing to 26 s.", "Its runs, timed or not, include those on the perfect crystal, and the semilocal search for the defect's structures."]}}